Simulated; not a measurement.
{"formula": "Ni2PdSe4", "space_group": "P-1", "property": "Bader charges", "method": {"name": "r²SCAN, with Bader's analysis of the density", "program": "our DFT code", "known_error": "In our tests on over 100 crystals, our DFT code's and VASP's mean charges of an element differed by 0.01 e in the median, and by about 0.3 e at most, in perchlorates, where our DFT code's match a calculation with all the electrons."}, "notes": ["A Bader charge is not an oxidation state: in a salt it's usually smaller, and in an alloy it also counts how the atoms share the space.", "Our own script averages the atoms' charges, and gives any maximum of the density on a bond between two like atoms of a non-metal or metalloid to those atoms.", "Electrons between the atoms, as in an electride, count as an atom's unless the density has a maximum there."], "structure": {"cell": {"a": 3.921, "b": 5.986, "c": 6.141, "alpha": 65.45, "beta": 78.53, "gamma": 84.56}, "sites": [["Ni", "2i", 0.3611, 0.3135, 0.4505], ["Pd", "1a", 0, 0, 0], ["Se", "2i", 0.0989, 0.4632, 0.7406], ["Se", "2i", 0.4233, 0.0433, 0.2555]], "relaxed_in": "r²SCAN", "starting_structure": "a calculated one from the Alexandria database"}, "values": {"mean_charges_e": {"Ni": 0.44, "Pd": 0.26, "Se": -0.29}, "mean_basin_volumes_Å3": {"Ni": 11.7, "Pd": 16.3, "Se": 22.2}}, "ground_state": {"method": "r²SCAN", "program": "our DFT code", "energy_above_hull_meV_per_atom": 39, "magnetic_order": "none"}, "run_times": {"this_property": ["Our DFT code, r²SCAN single point with Bader charges (7 atoms, 728 k-points): 22 s on 16 vCPUs (AMD EPYC)."]}}